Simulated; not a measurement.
{"formula": "BaLaFeO4", "space_group": "Pnma", "property": "effective masses", "method": {"name": "r²SCAN+U without spin–orbit coupling or phonons, as the bare bands' conductivity masses, averaged over each edge's carriers at 300 K", "program": "The DFT code and BoltzTraP2 26.3.1"}, "notes": ["A carrier's mass is the harmonic mean over directions.", "The distance to the next band is the least at one k-point, among the states within 0.1 eV of the edge.", "The moments are held in their order, which a real crystal may have lost at 300 K. Another order, even of nearly the same energy, can halve or double a heavy mass.", "Values are capped at 50 mₑ. A heavier mass is only rough, and the interpolation's noise can make it far too light.", "These masses can depend strongly on the U, and with the same U two codes differed by a quarter in one of our tests. Real carriers in such a crystal may hop as small polarons, which are left out.", "Coordinates of k are in the reciprocal axes of the conventional cell.", "The remaining notes are on the crystal's structure and ground state.", "In our tests on oxides, the gap in r²SCAN with a U missed measured ones by 0.5 eV on average, and was about as often too wide as too narrow.", "r²SCAN+U can choose the wrong magnetic order, or give one to a crystal that really has none."], "caution": "Some of these results are doubtful; see the notes after them.", "structure": {"cell": {"a": 7.045, "b": 5.817, "c": 10.254}, "sites": [["Ba", "4c", 0.1713, 0.25, 0.4216], ["La", "4c", 0.002, 0.25, 0.7927], ["Fe", "4c", 0.1875, 0.25, 0.0744], ["O", "4a", 0, 0, 0], ["O", "4c", 0.3514, 0.25, 0.9303], ["O", "8d", 0.2235, 0.5135, 0.6929]], "relaxed_in": "r²SCAN+U (U = 2.5 eV on Fe)", "starting_structure": "a guess, made by putting other elements into another crystal's structure, and relaxing or resizing it with learned potentials"}, "values": {"electron_mass_mₑ": 10, "electron_masses_by_direction_mₑ": {"along b": 5.1, "along a": 13, "along c": "over 50"}, "electron_density_of_states_mass_mₑ": 12, "effective_density_of_conduction_states_at_300_K_per_cm3": 1e+21, "conduction_bottom_at": "zone-boundary point k = (0.5, 0, 0)", "distance_to_the_next_conduction_band_of_its_spin_eV": 0.0, "hole_mass_mₑ": 3.4, "hole_masses_by_direction_mₑ": {"along b": 2.1, "along a": 2.7, "along c": 39}, "hole_density_of_states_mass_mₑ": 4.2, "effective_density_of_valence_states_at_300_K_per_cm3": 2.2e+20, "valence_top_at": "zone-boundary point k = (0, 0.5, 0.5)", "distance_to_the_next_valence_band_of_its_spin_eV": 0.12}, "ground_state": {"method": "r²SCAN+U", "program": "dft", "energy_above_hull_meV_per_atom": 2, "magnetic_order": "antiferromagnetic"}, "notes_on_the_results": {"notes": ["Electrons, whose edge lies at the zone-boundary point k = (0.5, 0, 0): 5.06 mₑ along b, 12.9 along a and 71 along c, with a harmonic mean of 10.4. Their density-of-states mass, with all bands and valleys, is 12.0 mₑ. Two bands of one spin meet at the edge, to within 5 meV.", "The remaining notes are on the crystal's structure and ground state.", "The crystal's relaxation began in space group P2_12_12_1 with 28 atoms in the primitive cell, and ended within 0.03 Å of the higher symmetry of space group Pnma."], "on_the_method": {"known_error": "We have no test on magnets or on bands as narrow as its electrons' and holes', whose masses depend strongly on the functional and the U, and whose real carriers often hop as small polarons."}}, "run_times": {"this_property": ["r²SCAN+U single point with band energies, 6 runs (28 atoms, 96 k-points, spin-polarised): from 43 s (bands at 1 k-point) to 4.7 min (bands at 320 k-points) on 16 vCPUs (AMD EPYC), summing to 16 min.", "BoltzTraP2, band interpolation and Boltzmann transport (28 atoms, 20 bands, 534 irreducible k-points): 8 s on 4 vCPUs (AMD EPYC).", "Together these used 4.4 vCPU-hours."]}}